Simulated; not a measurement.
{"formula": "C7H7NO5U", "space_group": "P-1", "property": "effective masses", "method": {"name": "r²SCAN+rVV10 without spin–orbit coupling or phonons, as the bare bands' conductivity masses, averaged over each edge's carriers at 300 K", "program": "The DFT code and BoltzTraP2 26.3.1"}, "notes": ["A carrier's mass is the harmonic mean over directions.", "The distance to the next band is the least at one k-point, among the states within 0.1 eV of the edge.", "A density-of-states mass gives the effective density of states at 300 K, and can lie under the conductivity mass where a band isn't parabolic.", "Values are capped at 50 mₑ. A heavier mass is only rough, and the interpolation's noise can make it far too light.", "In reality an actinide's 5f bands are much changed by spin–orbit coupling and by correlation, which are left out, so the figures for any edge that is made of them are only a rough guide.", "Coordinates of k are in the reciprocal axes of the conventional cell.", "The remaining notes are on the crystal's structure and ground state.", "The gap in r²SCAN+rVV10 is typically 20 to 30% too narrow, by our tests.", "With spin–orbit coupling a gap in r²SCAN+rVV10 is usually too narrow, so it needn't be nearer the real one than the gap without."], "caution": "Some of these results are doubtful; see the notes after them.", "values": {"electron_mass_mₑ": "over 50", "electron_masses_by_direction_mₑ": {"at 2° from a": 49, "at 3° from the normal to the ac plane": "over 50", "normal to the ab plane": "over 50"}, "electron_density_of_states_mass_mₑ": 34, "effective_density_of_conduction_states_at_300_K_per_cm3": 5e+21, "conduction_bottom_at": "zone-boundary point k = (0.5, 0, 0)", "distance_to_the_next_conduction_band_eV": 0.01, "hole_mass_mₑ": 3.7, "hole_masses_by_direction_mₑ": {"at 23° from [01−1]": 2.3, "at 10° from [10−1]": 3.4, "at 29° from the normal to the bc plane": 13}, "hole_density_of_states_mass_mₑ": 4.2, "effective_density_of_valence_states_at_300_K_per_cm3": 2.1e+20, "valence_top_at": "Γ", "distance_to_the_next_valence_band_eV": 0.16}, "structure": {"cell": {"a": 6.4, "b": 8.098, "c": 8.912, "alpha": 90.05, "beta": 96.66, "gamma": 110.37}, "sites": [["N", "2i", 0.0812, 0.4836, 0.2468], ["H", "2i", 0.0506, 0.289, 0.9159], ["H", "2i", 0.092, 0.0725, 0.2552], ["H", "2i", 0.208, 0.0838, 0.5256], ["H", "2i", 0.2851, 0.9898, 0.8982], ["H", "2i", 0.3117, 0.3789, 0.348], ["H", "2i", 0.3345, 0.4311, 0.9579], ["H", "2i", 0.4111, 0.7377, 0.9612], ["U", "2i", 0.3172, 0.7866, 0.3849], ["C", "2i", 0.0258, 0.1763, 0.2284], ["C", "2i", 0.1169, 0.5484, 0.8389], ["C", "2i", 0.1505, 0.3478, 0.2794], ["C", "2i", 0.1809, 0.8573, 0.8576], ["C", "2i", 0.188, 0.3937, 0.873], ["C", "2i", 0.2388, 0.3181, 0.7316], ["C", "2i", 0.2528, 0.7175, 0.8921], ["O", "2i", 0.0817, 0.2538, 0.6252], ["O", "2i", 0.3053, 0.9034, 0.216], ["O", "2i", 0.3173, 0.0252, 0.5292], ["O", "2i", 0.3217, 0.6555, 0.5449], ["O", "2i", 0.4358, 0.3212, 0.7294]], "relaxed_in": "r²SCAN+rVV10", "starting_structure": "a measured one from the Crystallography Open Database"}, "ground_state": {"method": "r²SCAN+rVV10", "program": "dft", "energy_above_hull_meV_per_atom": 173, "magnetic_order": "none"}, "notes_on_the_results": {"notes": ["Electrons, whose edge lies at the zone-boundary point k = (0.5, 0, 0): 48.6 mₑ at 2° from a, 460 at 3° from the normal to the ac plane and 7600 normal to the ab plane, with a harmonic mean of 130. Their density-of-states mass, with all bands and valleys, is 34.3 mₑ. At the edge's own wavevector, the next band lies 0.06 eV higher. Among the states within 0.1 eV of the edge, that vertical distance falls to about 0.01 eV.", "With spin–orbit coupling the conduction bottom is at Γ, so the electrons' masses may differ from these."], "on_the_method": {"known_error": "We have no test on bands as narrow as its electrons' and holes', whose masses depend strongly on the functional, and whose real carriers often hop as small polarons."}}, "run_times": {"this_property": ["r²SCAN+rVV10 single point with band energies, 6 runs (42 atoms, 24 k-points): from 19 s (bands at 1 k-point) to 85 s (bands at 320 k-points) on 16 vCPUs (AMD EPYC), summing to 5.8 min.", "BoltzTraP2, band interpolation and Boltzmann transport (42 atoms, 11 bands, 610 irreducible k-points): 9 s on 4 vCPUs (Intel Xeon).", "Together these used 93 vCPU-minutes."]}}